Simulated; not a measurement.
{"formula": "Ca3ZrPd4", "space_group": "P4/mmm", "property": "Bader charges", "method": {"name": "r²SCAN, with Bader's analysis of the density", "program": "our DFT code", "known_error": "In our tests on over 100 crystals, our DFT code's and VASP's mean charges of an element differed by 0.01 e in the median, and by about 0.3 e at most, in perchlorates, where our DFT code's match a calculation with all the electrons."}, "notes": ["Sites are numbered by element in the order of the structure's list, and are given only where an element's atoms differ by 0.05 e or more.", "A Bader charge is not an oxidation state: in a salt it's usually smaller, and in an alloy it also counts how the atoms share the space.", "Our own script averages the atoms' charges, and gives any maximum of the density on a bond between two like atoms of a non-metal or metalloid to those atoms.", "Electrons between the atoms, as in an electride, count as an atom's unless the density has a maximum there."], "values": {"mean_charges_e": {"Ca": 1.33, "Zr": 1.65, "Pd": -1.41}, "charges_of_unlike_sites_e": {"Pd1": -1.38, "Pd2": -1.44}, "mean_basin_volumes_Å3": {"Ca": 13.7, "Zr": 14.2, "Pd": 28.1}}, "structure": {"cell": {"a": 3.426, "c": 14.313}, "sites": [["Ca", "1a", 0, 0, 0], ["Ca", "2g", 0, 0, 0.2514], ["Zr", "1b", 0, 0, 0.5], ["Pd", "2h", 0.5, 0.5, 0.126], ["Pd", "2h", 0.5, 0.5, 0.3992]], "relaxed_in": "r²SCAN", "starting_structure": "a calculated one from the Alexandria database"}, "ground_state": {"method": "r²SCAN", "program": "our DFT code", "energy_above_hull_meV_per_atom": 12, "magnetic_order": "none"}, "run_times": {"this_property": ["Our DFT code, r²SCAN single point with Bader charges (8 atoms, 512 k-points): 20 s on 4 vCPUs (AMD EPYC)."]}}